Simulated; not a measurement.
{"formula": "CaLa2S4", "space_group": "Pnma", "property": "spin–orbit splittings at the band edges", "method": {"name": "r²SCAN with spin–orbit coupling", "program": "dft", "known_error": "In our tests on 11 semiconductors with no atom heavier than tellurium, r²SCAN's split-off energies were typically 5% under the measured ones (in Carrier and Wei, arXiv:cond-mat/0403409), while its gaps are usually too narrow, and its spin splittings have had only one test against measurement (Sakano et al., arXiv:1205.3005)."}, "notes": ["The bands, and so the gap, were made self-consistent with spin–orbit coupling, with no atom moved.", "The crystal has an inversion, which with time reversal keeps every level twofold, so no band's spins are split.", "Coordinates of k are in the reciprocal axes of the conventional cell.", "The remaining notes are on the crystal's structure and ground state.", "The gap in r²SCAN+rVV10 is typically 20 to 30% too narrow, by our tests."], "structure": {"cell": {"a": 13.599, "b": 4.075, "c": 13.496}, "sites": [["Ca", "4c", 0.1274, 0.25, 0.075], ["La", "4c", 0.3602, 0.25, 0.2917], ["La", "4c", 0.3878, 0.25, 0.9122], ["S", "4c", 0.02, 0.25, 0.8834], ["S", "4c", 0.2512, 0.25, 0.4744], ["S", "4c", 0.2774, 0.25, 0.7309], ["S", "4c", 0.4697, 0.25, 0.1122]], "relaxed_in": "r²SCAN+rVV10", "starting_structure": "a guess, made by putting other elements into another crystal's structure, and relaxing or resizing it with learned potentials"}, "values": {"r²SCAN_gap_without_the_coupling_eV": 2.16, "r²SCAN_gap_with_the_coupling_eV": 2.15, "valence_top_at": "near k = (0, 0.08, 0)", "conduction_bottom_at": "Γ", "valence_spin_splitting_meV": 0, "valence_spin_splitting_coefficient_α_eV_Å": 0, "conduction_spin_splitting_meV": 0, "conduction_spin_splitting_coefficient_α_eV_Å": 0}, "measured": ["Measured on CaLa2S4 (Th3P4 type, I-43d): band gap 2.7 eV (powder)."], "ground_state": {"method": "r²SCAN+rVV10", "program": "dft", "energy_above_hull_meV_per_atom": 103, "magnetic_order": "none"}, "notes_on_the_results": {"notes": ["Without the coupling, neither edge is a threefold level that lies clear of the other bands, so no split-off energy is given.", "The remaining notes are on the crystal's structure and ground state.", "Another structure of this formula, one from the Materials Project in space group I-42d, lies 97 meV per atom below the crystal."]}, "run_times": {"this_property": ["r²SCAN single point (28 atoms, 12 k-points): 33 s on 4 vCPUs (Intel Xeon).", "r²SCAN single point (28 atoms, 48 k-points): 12 s on 16 vCPUs (Intel Xeon).", "r²SCAN single point with band energies, 2 runs (28 atoms, 12 k-points): 11 s (bands at 19 k-points) and 60 s (bands at 72 k-points) on 16 vCPUs.", "r²SCAN+SOC single point with band energies (28 atoms, 12 k-points, with a search for the band edges over many further k-points): 2.1 min on 16 vCPUs (Intel Xeon).", "Together these used 57 vCPU-minutes."]}}